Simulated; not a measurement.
{"molecule": "AuI", "what": "The cross section and rate for the ionisation of gold monoiodide by electrons, with its polarisability, in the gas", "formula": "AuI", "about": "Each species is calculated as one molecule in vacuum, in its lowest form found. Molecules are chosen to fill series, and some have never been made.", "series": ["The ions of MI, in the gas", "The ions of AuX, in the gas", "The ions of AuIₙ, in the gas"], "method": {"structure": "The lowest form found of the neutral, a singlet, from starts that the learned potential OrbMol-v2 proposed. It was relaxed in ωB97X-D3(BJ), in PySCF.", "cross_section": "The binary-encounter-Bethe (BEB) model of Kim and Rudd (Phys. Rev. A 50, 3954), a formula with no fitted constant, on the binding and kinetic energies of Hartree–Fock orbitals from PySCF 2.15.1. Those are in def2-TZVP. The level with the largest share (93%) of the orbital that ωB97X-D3(BJ)'s ion lacks is moved to ωB97M-V's vertical ionisation energy, as is any that lies above that, and the others keep Hartree–Fock's energies, which are often too deep. The rates depend strongly on those levels, so they're rougher than the peak. It's the total over all the ions that a collision gives, but leaves out excitation followed by autoionisation. Orbitals of like energies are listed together. Atoms beyond Ne have that basis uncontracted, and SBKJC core potentials, after Huo and Kim (Chem. Phys. Lett. 319, 576). Ionisation from those cores is left out.", "on_G₀W₀'s_levels": "The same sum, on ωB97X-D3(BJ)'s orbitals in that basis, with their binding energies from PySCF's G₀W₀ (density-fitted, by analytic continuation), and with no level moved. Each estimates a band of the photoelectron spectrum, without spin–orbit coupling, though beyond about 20 eV a real band often breaks up into satellites. Levels that DFT puts deeper than 40 eV only keep DFT's energies, and are marked so. A level's make-up is Löwdin's, in the free atoms' orbitals.", "dipole_and_polarisability": "ωB97M-V without its VV10 term, in PySCF, with all electrons in x2c-TZVPPall and diffuse functions. The polarisability is the electronic part alone, from the dipole in small static fields."}, "checks_against_measurements": ["On 1 measured peak cross section of a transition metal's compound, BEB on Hartree–Fock's levels is off by 0.30 Å² (2.0%), but that is too few to judge. BEB on G₀W₀'s levels is off by 9.7%.", "The rates, and the cross sections away from the peak, aren't checked.", "On 23 measured first photoelectron bands of transition metals' compounds (mostly closed shells), G₀W₀ is off by a mean of 0.25 eV (2.6%) and at most 0.7 eV, which passes the limit of 5% that was set beforehand. Their deeper levels aren't checked.", "On 16 measured polarisabilities (of hydrides, halides, three metallocenes and OsO4), ωB97M-V is off by a mean of 0.31 Å³ (3.6%), which passes the limit of 6% that was set beforehand, as do its trends. It had no case like this one, so this counts as unchecked."], "vertical_ionisation_energy_eV": {"ωB97M-V": 8.92, "PBE0-D3(BJ)": 9.01, "r²SCAN-D4": 9.04, "B2GP-PLYP-D3(BJ)": 9.03, "CCSD(T)": 9.04}, "Hartree–Fock_orbitals_[binding_eV,kinetic_eV,electrons]": [[9.3, 17.3, 4, "moved to the ionisation energy"], [10.2, 22.7, 2], [13.6, 69.0, 4], [14.2, 64.3, 4], [14.4, 56.5, 2], [23.4, 11.6, 2], [76.2, 67.8, 6], [128.7, 52.1, 2]], "BEB_cross_section_Å²": {"10 eV": 0.53, "12 eV": 1.78, "15 eV": 3.59, "20 eV": 6.36, "30 eV": 9.49, "50 eV": 11.4, "70 eV": 11.5, "100 eV": 10.8, "200 eV": 8.32, "500 eV": 4.83, "1000 eV": 2.92}, "its_peak": {"eV": 60, "Å²": 11.6}, "BEB_rate_coefficient_for_Maxwellian_electrons_m³_per_s": {"kT = 2 eV": {"value": 8e-16, "with_the_methods'_highest_and_lowest_ionisation_energies": [7.4e-16, 8e-16]}, "kT = 3 eV": {"value": 5e-15, "with_the_methods'_highest_and_lowest_ionisation_energies": [4.8e-15, 5e-15]}, "kT = 5 eV": {"value": 2.5e-14, "with_the_methods'_highest_and_lowest_ionisation_energies": [2.4e-14, 2.5e-14]}, "kT = 10 eV": {"value": 1e-13, "with_the_methods'_highest_and_lowest_ionisation_energies": [1e-13, 1e-13]}}, "on_G₀W₀'s_levels": {"G₀W₀_levels_[binding_eV,kinetic_eV,electrons,make-up]": [[9.2, 20.6, 4, "90% I 5p"], [10.3, 29.2, 2, "42% I 5p, 31% Au 6s"], [11.8, 67.9, 4, "100% Au 5d"], [12.4, 60.0, 4, "90% Au 5d"], [12.9, 49.2, 2, "67% Au 5d, 27% I 5p"], [20.6, 11.6, 2, "91% I 5s"], [67.7, 68.6, 6, "100% Au 5p", "DFT's"], [116.3, 53.7, 2, "100% Au 5s", "DFT's"]], "BEB_cross_section_Å²": {"10 eV": 0.349, "12 eV": 1.45, "15 eV": 3.63, "20 eV": 6.55, "30 eV": 10.0, "50 eV": 12.2, "70 eV": 12.3, "100 eV": 11.6, "200 eV": 9.0, "500 eV": 5.22, "1000 eV": 3.15}, "its_peak": {"eV": 62, "Å²": 12.3}, "BEB_rate_coefficient_for_Maxwellian_electrons_m³_per_s": {"kT = 2 eV": 7e-16, "kT = 3 eV": 4.7e-15, "kT = 5 eV": 2.5e-14, "kT = 10 eV": 1.1e-13}, "agreement": "Its first level, at 9.16 eV, is 1% below ωB97M-V's vertical ionisation energy without its spin–orbit shift. Its peak is 7% above that on Hartree–Fock's levels, and its rate at kT = 3 eV is 6% below theirs."}, "in_ωB97M-V": {"dipole_moment_D": 3.43, "mean_polarisability_Å³": 10.1}, "atoms_in_ωB97X-D3(BJ)_Å": "Au 0.000 0.000 0.000; I 0.426 1.012 2.236", "notes_on_the_results": {"doubts": ["The spin–orbit shift, which is only rough for a transition metal's ions, is 0.35 eV for the vertical ionisation energy."]}, "run_times": ["ωB97X-D3(BJ) relaxations of a neutral species, with its vibrations, and its single points in four functionals and with spin–orbit coupling, and its ions at that structure, its Hartree–Fock orbitals and its dipole in small fields, in PySCF (2 atoms): 508 s on 4 vCPUs (Intel Xeon).", "ωB97X-D3(BJ) single points of a neutral and its cation, with the neutral's Hartree–Fock orbitals and G0W0 levels, in PySCF (2 atoms): 24 s on 4 vCPUs (Intel Xeon)."]}